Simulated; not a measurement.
{"title": "The residual resistivity of CoSi2 (fluorite) with Cu on sites of Co, 12.1 for each 100 of all its sites, which is 36% of its Co sites", "composition, at.%": {"Co": 21.3, "Si": 66.7, "Cu": 12.1}, "the perfect crystal": "CoSi2 (fluorite), Fm-3m (225)", "series": ["The residual resistivity of CoSi2 (fluorite) with Cu on sites of Co", "The residual resistivity of CoSi2 (fluorite) with defects, about 12 for each 100 of all the crystal's sites", "The residual resistivity of silicides with Cu on sites of the other element, about 12 for each 100 of all the crystal's sites"], "method": "The Kubo–Greenwood formula, summed by our own script on the levels and velocities of plane-wave PAW DFT in VASP 6.6.1, in r²SCAN, PBEsol and LDA, all on structures that PBEsol relaxed at 400 eV on 2×2×2 k-points. Each method has one self-consistent run on each cell, on 8 other inequivalent k-points, at 400 eV, with a Gaussian smearing of 0.1 eV and the PBE PAW datasets Si, Co and Cu. These cells have no spin, since PBEsol, begun with parallel moments, had kept none over 0.15 μB by the end of its relaxation, though its iterations can lose weak ones. A periodic cell conducts perfectly by itself, so each one's conductivity, as a mean over directions, was summed with an added scattering rate η of 0.1 to 0.5 eV (a Lorentzian's half width), and fitted to 1/(ρ + aη) + cη. The result is the cells' mean ρ, and the extrapolation is our own. The atoms are at rest, so it leaves out phonons, as well as grain boundaries, surfaces, spin–orbit coupling and localisation beyond the cell.", "structures found by": "Three supercells of different shapes each had 69 Co and 138 Si sites. In each, 25 random Co atoms were replaced by Cu. Each cell was shaken and relaxed on the learned potential PET-MAD, and PBEsol then relaxed its atoms and its cell. The disorder is frozen in, and wasn't annealed. We didn't calculate whether the crystal would hold so much, or would hold it in this form, so a real film may instead have other defects, clusters or a second phase.", "our tests": "We compared about 680 of our results with about 3 defects for each 100 sites, in PBEsol, with the dilute limit by another method and program, which they needn't match exactly. In hosts with ample carriers, about 530 defects with no spin gave a median of 0.99 times that limit, with four fifths between 0.78 and 1.22 times, and all between 0.3 and 2.5. Another 70 weak scatterers, whose limit is under 5 µΩ·cm, gave 0.8 to 2.3 times, and 34 that were run with spin 0.2 to 1.9. In semimetals and other hosts with few carriers, 46 gave 0.1 to 3.3 times. That leaves out the cases that we call unresolved and ten whose guests lay in another place, and no larger amount was compared. The functionals share these errors, so their spread is no bound on them.", "lab check": "This method narrowly passed its lab check on crystals. r²SCAN (or PBEsol, for three with moments) was off by a factor of 1.32 on average, where our limit for passing is 1.35, against the measured residual resistivities of 21 crystals with 2 to 26% of vacancies or solutes. It gave 0.6 to 1.3 times the measured value, but 3.5 times for one nitride whose perfect crystal is unstable. It put in the right order all ten pairs that differ only in amount, and whose measured values differ by over 20%. None had interstitials or exchanged atoms, and none was of NiAl, TiN, Ru, Mo, Rh or Ir.", "doubts": ["Some of these results are doubtful; see the notes after them."], "results": {"r²SCAN": {"the residual resistivity, in µΩ·cm": 19.4, "the same from each cell alone, µΩ·cm": [17.4, 18.3, 22.5], "the same from η of 0.2 to 0.6 eV, µΩ·cm": 24.2, "the same for the perfect crystal, which should give zero, µΩ·cm": 0.3, "states at the Fermi level, per eV and atom": 0.21, "the perfect crystal's states there": 0.31}, "PBEsol": {"the residual resistivity, in µΩ·cm": 23.8, "the same from each cell alone, µΩ·cm": [21.9, 25.9, 23.6], "the same from η of 0.2 to 0.6 eV, µΩ·cm": 28.8, "the same for the perfect crystal, which should give zero, µΩ·cm": 0.4, "states at the Fermi level, per eV and atom": 0.25, "the perfect crystal's states there": 0.34}, "LDA": {"the residual resistivity, in µΩ·cm": 25.0, "the same from each cell alone, µΩ·cm": [22.9, 28.3, 23.7], "the same from η of 0.2 to 0.6 eV, µΩ·cm": 29.9, "the same for the perfect crystal, which should give zero, µΩ·cm": 0.4, "states at the Fermi level, per eV and atom": 0.25, "the perfect crystal's states there": 0.34}}, "the methods' range, as % of their mean": 25, "the resistivity over the number of defects for each 100 of all the sites, µΩ·cm": {"r²SCAN": 1.6, "PBEsol": 2.0, "LDA": 2.1}, "each element's rough share of the states at the Fermi level within the atoms' spheres, in r²SCAN, %": {"Co": 49, "Si": 34, "Cu": 17}, "the relaxed cells, in PBEsol": {"density, g/cm³": 4.97, "the perfect crystal's density, g/cm³": 5.09, "swelling over the perfect crystal with as many sites, % by volume (unsure by 0.5 points or more)": 3.9, "the largest principal strain of any cell against the perfect crystal, at equal volumes, % (unsure by up to 2 points)": 0.4, "rms move of the atoms from their sites, Å": 0.06, "shortest and typical distance from an atom of the first element to the nearest of the second, Å": {"Cu–Cu": [3.77, 3.79], "Cu–Co": [3.75, 3.78], "Cu–Si": [2.32, 2.34], "Co–Co": [3.77, 3.79], "Co–Si": [2.24, 2.27], "Si–Si": [2.56, 2.61]}}, "the first cell": {"vectors, Å": [[5.36, -8.049, 8.057], [-10.779, -8.09, -2.688], [8.085, -8.075, -10.8]], "atoms, Å": [["Si", 1.34, -14.81, -9.47], ["Si", 4.05, -12.1, -6.73], ["Si", 4.03, -12.13, -9.56], ["Si", 6.8, -9.47, -6.72], ["Si", 6.8, -9.46, -9.48], ["Si", -1.27, -14.87, -9.41], ["Si", 1.35, -17.48, -6.77], ["Si", 4.07, -14.84, -4.04], ["Si", 4.0, -14.9, -6.78], ["Si", 6.65, -12.11, -4.07], ["Si", 6.73, -12.04, -6.79], ["Si", -1.3, -17.45, -6.81], ["Si", -1.33, -17.49, -9.47], ["Si", 1.29, -14.86, -6.82], ["Si", 4.02, -17.47, -4.1], ["Si", 6.7, -14.8, -1.38], ["Si", 6.66, -14.86, -4.02], ["Si", 9.39, -12.09, -1.32], ["Si", 9.43, -12.03, -4.11], ["Si", 1.37, -17.49, -4.09], ["Si", 6.65, -17.45, -1.44], ["Si", 3.98, -6.74, -6.73], ["Si", 9.32, -14.8, -1.37], ["Si", 1.32, -20.12, -1.41], ["Si", 1.33, -20.09, -4.09], ["Si", 4.06, -17.44, -1.44], ["Si", -1.27, -12.11, -9.45], ["Si", 1.3, -9.39, -6.72], ["Si", -1.32, -14.84, -6.8], ["Si", 1.35, -12.07, -4.07], ["Si", 1.28, -12.12, -6.78], ["Si", 4.03, -9.45, -4.03], ["Si", 4.02, -9.42, -6.67], ["Si", -4.02, -14.9, -6.71], ["Si", -3.99, -14.87, -9.42], ["Si", -1.29, -12.12, -6.75], ["Si", 1.36, -14.87, -4.09], ["Si", 4.08, -12.07, -1.41], ["Si", 4.04, -12.08, -4.02], ["Si", 6.64, -9.43, -1.37], ["Si", 6.67, -9.39, -4.12], ["Si", -1.33, -14.83, -4.08], ["Si", 1.31, -17.43, -1.43], ["Si", 4.01, -14.87, 1.3], ["Si", 4.07, -14.81, -1.42], ["Si", 6.72, -12.11, 1.24], ["Si", 6.68, -12.15, -1.35], ["Si", -1.29, -17.48, -1.35], ["Si", -1.28, -17.5, -4.08], ["Si", 1.36, -14.87, -1.35], ["Si", 6.73, -14.82, 1.25], ["Si", -6.7, -12.09, -6.71], ["Si", 9.39, -12.08, 1.27], ["Si", -4.07, -9.38, -6.69], ["Si", -4.04, -12.07, -6.69], ["Si", -1.41, -9.46, -4.1], ["Si", -1.32, -9.4, -6.72], ["Si", 1.34, -6.81, -4.08], ["Si", -1.36, -12.03, -4.04], ["Si", 1.4, -9.42, -1.37], ["Si", 1.37, -9.47, -4.1], ["Si", 4.06, -6.76, -1.33], ["Si", 4.05, -6.82, -4.04], ["Si", -4.1, -12.05, -3.98], ["Si", -1.37, -14.8, -1.28], ["Si", 1.31, -12.12, 1.42], ["Si", 1.35, -12.08, -1.37], ["Si", 4.02, -9.39, 1.3], ["Si", 4.02, -9.42, -1.37], ["Si", -4.1, -14.73, -1.32], ["Si", -4.14, -14.79, -4.04], ["Si", -1.45, -12.09, -1.35], ["Si", 1.27, -14.83, 1.38], ["Si", 3.91, -12.1, 4.03], ["Si", 4.01, -12.01, 1.31], ["Si", 6.72, -9.3, 4.05], ["Si", 6.62, -9.37, 1.32], ["Si", -1.36, -14.79, 1.35], ["Si", 1.32, -4.01, -4.05], ["Si", -6.72, -9.43, -4.01], ["Si", -1.33, -17.4, 1.39], ["Si", -4.05, -6.75, -4.02], ["Si", -4.07, -9.4, -4.03], ["Si", -1.41, -6.71, -1.32], ["Si", -1.45, -6.76, -4.03], ["Si", 1.34, -4.02, -1.27], ["Si", -4.08, -12.08, -1.36], ["Si", -1.47, -9.44, 1.36], ["Si", -1.47, -9.41, -1.37], ["Si", 1.35, -6.71, 1.27], ["Si", 1.31, -6.72, -1.31], ["Si", -6.69, -12.05, -1.4], ["Si", -6.71, -12.07, -4.0], ["Si", -4.08, -9.42, -1.35], ["Si", -1.42, -12.16, 1.38], ["Si", 1.3, -9.53, 4.03], ["Si", 1.39, -9.41, 1.32], ["Si", 4.1, -6.72, 3.99], ["Si", 4.06, -6.75, 1.27], ["Si", -4.01, -12.04, 1.26], ["Si", -1.31, -14.83, 3.99], ["Si", -4.04, -4.08, -1.37], ["Si", 1.3, -12.14, 4.04], ["Si", 4.01, -9.41, 6.79], ["Si", 4.01, -9.41, 3.92], ["Si", -4.02, -14.84, 4.02], ["Si", -3.98, -14.8, 1.29], ["Si", -1.31, -12.09, 4.0], ["Si", -9.37, -9.38, -3.98], ["Si", -6.67, -6.8, -1.3], ["Si", -6.74, -9.41, -1.35], ["Si", 3.97, -14.88, -9.53], ["Si", -4.05, -6.74, -1.37], ["Si", -1.31, -4.0, 1.31], ["Si", -1.41, -4.08, -1.31], ["Si", -9.41, -9.43, -1.33], ["Si", -4.09, -9.42, 1.34], ["Si", 6.67, -14.84, -6.74], ["Si", -1.39, -6.72, 1.26], ["Si", 9.44, -12.0, -6.79], ["Si", 1.32, -3.97, 1.31], ["Si", 1.34, -17.47, -9.47], ["Si", 4.05, -20.1, -6.77], ["Si", 6.7, -17.5, -4.08], ["Si", -1.44, -9.48, 4.08], ["Si", 9.36, -14.86, -4.04], ["Si", 1.33, -6.71, 3.99], ["Si", 1.36, -20.1, -6.78], ["Si", -6.73, -11.99, 1.32], ["Si", 4.01, -17.5, -6.78], ["Si", 6.76, -20.13, -4.05], ["Si", 4.05, -9.45, -9.51], ["Si", 9.34, -17.56, -4.05], ["Si", 12.12, -14.81, -1.4], ["Si", 12.15, -14.78, -4.1], ["Si", 4.05, -20.11, -4.09], ["Si", -1.3, -14.88, -12.14], ["Si", 1.32, -12.17, -9.5], ["Co", -0.01, -16.15, -10.81], ["Co", 2.69, -13.47, -10.8], ["Co", 5.4, -10.77, -10.8], ["Co", -0.01, -18.85, -8.1], ["Co", 2.67, -16.14, -8.11], ["Co", 8.08, -10.77, -8.11], ["Co", 2.69, -18.85, -5.42], ["Co", 5.37, -16.13, -5.43], ["Co", 5.35, -18.83, -2.73], ["Co", 8.06, -16.15, -2.72], ["Co", -2.7, -16.15, -8.1], ["Co", -0.01, -13.45, -8.1], ["Co", -0.02, -16.13, -5.4], ["Co", 5.37, -10.78, -5.43], ["Co", -0.03, -18.85, -2.72], ["Co", 2.68, -16.12, -2.73], ["Co", 5.38, -13.44, -2.73], ["Co", 5.36, -16.13, -0.04], ["Co", 8.08, -13.44, -0.03], ["Co", 0.0, -10.79, -5.41], ["Co", 2.69, -8.08, -5.39], ["Co", 2.66, -10.79, -2.7], ["Co", 5.39, -8.07, -2.7], ["Co", -0.01, -16.14, -0.03], ["Co", 5.38, -10.76, -0.02], ["Co", -5.39, -10.79, -5.41], ["Co", -2.68, -8.08, -5.4], ["Co", -5.42, -13.46, -2.71], ["Co", -2.7, -10.76, -2.71], ["Co", -2.7, -13.45, -0.04], ["Co", 2.66, -8.06, -0.03], ["Co", -2.72, -16.13, 2.69], ["Co", -0.03, -13.45, 2.67], ["Co", 2.66, -10.75, 2.66], ["Co", 5.37, -8.04, 2.68], ["Co", -8.09, -10.78, -2.7], ["Co", -5.39, -8.08, -2.7], ["Co", -2.68, -5.4, -2.7], ["Co", -5.41, -10.76, -0.01], ["Co", -2.7, -8.08, 0.0], ["Co", -0.01, -5.38, 0.0], ["Co", -2.71, -10.78, 2.68], ["Co", -0.03, -10.76, 5.37], ["Co", 2.65, -24.18, -5.44], ["Cu", 5.36, -13.46, -8.13], ["Cu", 8.07, -13.45, -5.43], ["Cu", 10.74, -13.44, -2.74], ["Cu", -2.68, -13.47, -10.79], ["Cu", 2.69, -10.77, -8.11], ["Cu", 5.38, -8.1, -8.09], ["Cu", 2.68, -13.47, -5.43], ["Cu", 8.05, -10.74, -2.73], ["Cu", -5.36, -13.48, -8.08], ["Cu", -2.68, -10.76, -8.1], ["Cu", -2.7, -13.46, -5.38], ["Cu", -2.72, -16.15, -2.71], ["Cu", -0.01, -13.46, -2.7], ["Cu", 2.68, -13.44, -0.01], ["Cu", 5.35, -13.44, 2.67], ["Cu", 8.05, -10.71, 2.67], ["Cu", -0.03, -8.1, -2.7], ["Cu", 2.67, -5.38, -2.73], ["Cu", -0.03, -10.75, -0.01], ["Cu", 5.35, -10.73, 5.37], ["Cu", -5.37, -13.42, 2.66], ["Cu", -0.03, -8.08, 2.68], ["Cu", 2.71, -5.35, 2.67], ["Cu", -2.69, -13.45, 5.37], ["Cu", 2.67, -8.07, 5.35]]}, "notes_on_the_results": {"doubts": ["In r²SCAN and PBEsol a higher range of η moves the value by over 20%."]}, "run_times": ["relaxations with the learned potential PET-MAD, and not DFT, 4 runs (207 atoms): 23 to 48 s each on 4 vCPUs (AMD EPYC, Intel Xeon).", "PBEsol test for moments, in VASP, 4 runs (207 atoms): 1,294 to 2,095 s each on 32 vCPUs (AMD EPYC).", "PBEsol relaxation, in VASP, 4 runs (207 atoms): 724 to 4,316 s each on 32 vCPUs (AMD EPYC, Intel Xeon).", "r²SCAN single point with optical matrix elements, in VASP, 6 runs (207 atoms): 1,661 to 3,334 s each on 32 vCPUs (AMD EPYC, Intel Xeon).", "PBEsol single point with optical matrix elements, in VASP, 6 runs (207 atoms): 1,045 to 2,626 s each on 32 vCPUs (AMD EPYC, Intel Xeon).", "LDA single point with optical matrix elements, in VASP, 6 runs (207 atoms): 1,240 to 3,051 s each on 32 vCPUs (AMD EPYC, Intel Xeon)."]}